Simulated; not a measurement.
{"formula": "Bi2FeO6", "space_group": "P4_2/mnm", "property": "lattice thermal conductivity", "of": {"temperature_K": 300}, "method": {"name": "harmonic phonons by finite displacements in r²SCAN+U", "program": "Our DFT code for the forces and phonopy 4.13 for the interpolation, with our own scripts for the force constants and sums", "known_error": "In our tests of r²SCAN, 11 of 136 crystals with a measured structure had an imaginary mode, and in 7 crystals whose lowest mode was at 20i to 73i cm⁻¹, VASP's lay within 9 cm⁻¹ of it."}, "notes": ["The electrons are smeared by 0.15 eV, which weakens any anomaly that comes from the Fermi surface.", "r²SCAN can invent an imaginary mode in a magnetic metal: in our test it gave a stable ferromagnet (hcp Co) a large one, in two programs.", "The k-points can move a metal's low modes far: in our tests a denser mesh raised one by half in one metal, and made a large imaginary one real in another.", "The vibrations are calculated without spin–orbit coupling, which can shift them with such heavy atoms.", "The remaining notes are on the crystal's structure and ground state.", "r²SCAN+U can choose the wrong magnetic order, or give one to a crystal that really has none."], "caution": "Some of these results are doubtful; see the notes after them.", "structure": {"cell": {"a": 4.876, "c": 9.916}, "sites": [["Bi", "4e", 0, 0, 0.3335], ["Fe", "2a", 0, 0, 0], ["O", "4f", 0.2962, 0.2962, 0], ["O", "8j", 0.3122, 0.3122, 0.3415]], "relaxed_in": "r²SCAN+U (U = 2.5 eV on Fe)", "starting_structure": "a guess, made by putting other elements into another crystal's structure, and relaxing or resizing it with learned potentials"}, "values": {"conductivity_W_per_m_K": null}, "ground_state": {"method": "r²SCAN+U", "program": "our DFT code", "energy_above_hull_meV_per_atom": 65, "magnetic_order": "ferromagnetic"}, "notes_on_the_results": {"notes": ["No conductivity was calculated, since the Boltzmann equation needs every phonon to be real.", "The imaginary modes weren't calculated again with more k-points, although too few can make one where the bands are steep.", "There are imaginary modes at 3 of the 6 wavevectors that were calculated. The lowest calculated mode is 258i cm⁻¹ at X. It has 95% of its kinetic energy on O. O moves furthest. So the crystal, as calculated, would distort at 0 K.", "The remaining notes are on the crystal's structure and ground state.", "The crystal comes out as a metal with its U, which suits insulators: a U favours moments, and an order of charges or orbitals that would open a gap can be missed."]}, "run_times": {"this_property": ["Our DFT code, r²SCAN+U single point, 42 runs (spin-polarised): from 24 s (18 atoms, 256 k-points) to 3.8 min (36 atoms, 128 k-points) on 16 vCPUs (AMD EPYC), summing to 98 min.", "phonopy, phonon spectrum and thermal properties from given force constants (18 atoms): 2 s on 4 vCPUs (AMD EPYC).", "phonopy, phonon density of states from given force constants (18 atoms): 2 s on 4 vCPUs (AMD EPYC).", "Together these used 26 vCPU-hours."]}}